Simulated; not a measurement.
{"formula": "Tl2Nb6VCl18", "space_group": "R-3", "property": "electronic permittivity and Born charges", "method": {"name": "HSE06 perturbation theory, with the ions held, on the structure from r²SCAN+U (U = 1 eV on V), in its magnetic order", "program": "dft", "known_error": "In our tests of HSE06 on 15 magnetic insulators, beside four in which it gave no value or didn't finish, the electronic permittivity was typically 6% from the measured one, and no crystal's mean error was much over 10%, except in two compounds of Eu, whose values were 20 and 51% too high."}, "notes": ["The indices and the reflectance, at normal incidence, hold well below the gap and above the vibrations, and the polarisability is by Clausius and Mossotti's relation. A single permittivity is a mean over directions, and the single index and the reflectance follow from the mean electronic permittivity. The principal indices are listed lowest first, and the birefringence is their spread.", "Tensors have x along a and y in the plane of a and b, and a Born tensor is that of the atom at its site's listed position, with a row for each direction of the field. An element's sites are numbered in the structure's order.", "The structure's stability wasn't tested in HSE06.", "The values leave out spin–orbit coupling.", "The remaining notes are on the crystal's structure and ground state.", "In our tests on five chlorides and bromides, the gap in r²SCAN with a U was up to 1.5 eV too narrow.", "r²SCAN+U can choose the wrong magnetic order, or give one to a crystal that really has none."], "caution": "Some of these results are doubtful; see the notes after them.", "structure": {"cell": {"a": 9.202, "c": 25.345}, "sites": [["Tl", "6c", 0, 0, 0.278], ["Nb", "18f", 0.0439, 0.2016, 0.547], ["V", "3a", 0, 0, 0], ["Cl", "18f", 0.029, 0.2409, 0.9419], ["Cl", "18f", 0.0482, 0.2442, 0.1675], ["Cl", "18f", 0.0508, 0.2364, 0.389]], "relaxed_in": "r²SCAN+U (U = 1 eV on V)", "starting_structure": "a measured one from the Crystallography Open Database"}, "values": {"electronic_permittivity": 5.05, "refractive_index": 2.25, "principal_refractive_indices": [2.231, 2.231, 2.281], "birefringence": 0.05, "reflectance_below_the_gap": 0.148, "electronic_polarisability_Å3_per_formula_unit": 85.0, "electronic_permittivity_tensor": [[4.98, 0, 0], [0, 4.98, 0], [0, 0, 5.2]], "born_charges_e": [{"site": "Tl", "mean": 2.05, "tensor": [[2.02, 0.08, 0], [-0.08, 2.02, 0], [0, 0, 2.12]]}, {"site": "Nb", "mean": 2.07, "tensor": [[1.52, -0.44, -0.26], [-0.43, 2.63, 0.86], [-0.41, 0.94, 2.06]]}, {"site": "V", "mean": 2.58, "tensor": [[2.43, -0.64, 0], [0.64, 2.43, 0], [0, 0, 2.87]]}, {"site": "Cl1", "mean": -1.38, "tensor": [[-1.65, 0.43, -0.94], [0.26, -1.14, 0.43], [-0.85, 0.47, -1.36]]}, {"site": "Cl2", "mean": -0.87, "tensor": [[-0.31, -0.3, 0.11], [-0.23, -1.88, 0.3], [0.08, 0.2, -0.41]]}, {"site": "Cl3", "mean": -0.93, "tensor": [[-0.37, 0.07, -0.14], [0, -0.96, 0.64], [-0.04, 0.59, -1.47]]}]}, "ground_state": {"method": "r²SCAN+U", "program": "dft", "energy_above_hull_meV_per_atom": 2, "magnetic_order": "ferromagnetic", "kind_of_order_is_decided_in_this_method": false}, "notes_on_the_results": {"notes": ["Where the gap without exact exchange is narrow or closed, as it is here, HSE06's electronic permittivity can be far off.", "The remaining notes are on the crystal's structure and ground state.", "The magnetic order is undecided, since the lowest states are too close to rank with confidence. The spins lie 9.2 Å or more apart and hardly couple, so they would be paramagnetic at all but the lowest temperatures."]}, "run_times": {"this_property": ["HSE06 single point (27 atoms, 16 k-points, spin-polarised): 6.5 min on 16 vCPUs (Intel Xeon).", "HSE06 DFPT permittivity and Born charges with their ground state (27 atoms, 16 k-points, further k-points of its own for the field's response, spin-polarised): 25 min on 32 vCPUs (Intel Xeon).", "Together these used 15 vCPU-hours."]}}